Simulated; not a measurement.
{"step": "CH4* → CH3* + H*", "face": "Ni(111)", "about": "Part of a network of reactions for the thermal atomic layer deposition of Ni on itself. The slab was cut from the crystal at rev-vdW-DF2's lattice (a = 3.497 Å), and is 6.1 Å thick, with its lowest 50% of atoms held. It's a magnet in rev-vdW-DF2, with up to 0.7 μB on an atom, and the learned potentials that proposed its structures take no spin. In rev-vdW-DF2's tests of this slab with Cl, CO and an adatom, a finer k-mesh than the energies' moved an energy of adsorption by up to 0.01 eV (0.8%), a wider cell (where the site was the same) by 0.007 eV (0.4%), and more held layers by 0.01 eV (0.6%), where the percentages are of those energies' mean size. r²SCAN+rVV10 makes the clean slab a stronger magnet than rev-vdW-DF2 does (0.81 μB an atom against 0.65), and can stand apart on it: counted from CH₄ and H₂, it puts a C atom 0.48 eV higher, against at most 0.13 on the pure metals without spin.", "method": "Plane-wave PAW DFT in our DFT code. rev-vdW-DF2 made the structures and vibrations, from starts that learned potentials proposed, and r²SCAN+rVV10, optB88-vdW and RPBE are single points on those structures. optB88-vdW is close kin to rev-vdW-DF2, so their agreement shows little, and RPBE has no dispersion, so it binds large fragments too weakly. A star marks what is adsorbed. Each fragment is alone in its cell on a clean face, where a film that grows is crowded and rough. Energies are electronic, with no zero-point energy unless they say so. The slab is Ni64, with its lowest 32 atoms held, in a cell of 0.85 nm² by 22.5 Å, with a dipole correction. Its k-mesh is 2×2 shifted for structures and 3×3 shifted for energies, which are extrapolated from a Gaussian smearing of 0.2 eV. Each energy had a search for lower electronic states. rev-vdW-DF2's also tested for a magnet, and the other methods have spin only where it found one. Wavenumbers are with the slab held still, so by the reduced mass the stretch of a bond to one of its atoms is too low, by up to about half where that atom is much the lighter. Reactants and products are each at their lowest found, and apart, from runs that aren't among those timed here. Free molecules and solids were relaxed in rev-vdW-DF2 too, in cells and meshes of their own, and each method has one cutoff for them and the slab. Atoms count as bonded within 1.22 times the sum of their covalent radii plus 0.1 Å, and hollows of different stacking aren't told apart.", "search": "The learned potential PET-MAD began 18 scans and 40 guesses with the bonds half made, and refined the lowest, which it also tried at 24 other places. Another learned potential climbed from 32 copies of the lowest tops. DFT tried 1 of the lowest paths, and a lower one may exist. Moves between sites and conformers are taken to be faster than the step. One calculator jumped between all these structures, which is the likely cause of any warning on its trajectory's energy.", "known_errors": ["Against 15 barriers of small molecules on Ru, Rh, Ir and NiAl, derived from measurements (three are those of functionals that match molecular beams, one of them RPBE), the mean absolute error was 0.41 eV (46% of the mean size) in rev-vdW-DF2, 0.50 (55%) in r²SCAN+rVV10, 0.35 (39%) in optB88-vdW and 0.16 (18%) in RPBE. On average rev-vdW-DF2 put the 7 from the gas 0.56 eV (77%) too low, the 5 splittings on the surface 0.29 eV (31%) too low and the 3 recombinations 0.28 eV (22%) too high. In rev-vdW-DF2, 29 differences between them of over 0.2 eV (0.87 on average) were 58% off, and 86% had the right sign. So rev-vdW-DF2 missed our pass mark (0.2 eV and 25%, with differences under 50% off and 85% right in sign). RPBE met it. Trends between faces are barely tested. No measured case had a halogen, a precursor or a large ligand, or was on Mo or a silicide.", "A random 162 steps were searched again on PET-MAD alone, about three times as hard and from another seed. In rev-vdW-DF2 its top was over 0.1 eV lower (about 14% of a typical barrier) in 24, and that much higher in 11. Only 10 of the lower ones were converged saddles that lead to the products, and those were at most 0.5 eV lower.", "As a test of the program alone, VASP made r²SCAN+rVV10 single points on the same structures for 1099 steps of smaller fragments without spin. Its barriers differed from our DFT code's by a mean 0.004 eV (0.6% of their mean size), and by at most 0.03."], "outcome": "The top is a saddle that was converged on DFT's forces, with a negative curvature along its mode. DFT relaxations from its two sides gave the structures before and after it. Those could stop at 0.05 eV/Å, so either may be a shelf and no true minimum.", "top_above_the_reactants_eV": {"rev-vdW-DF2": 0.78, "r²SCAN+rVV10": 0.84, "optB88-vdW": 0.87, "RPBE": 1.14, "range": "0.36 eV, 40% of their mean size (0.09 eV without RPBE)"}, "top_above_the_free_molecule_eV": {"rev-vdW-DF2": 0.65, "r²SCAN+rVV10": 0.68, "optB88-vdW": 0.69, "RPBE": 1.21, "range": "0.56 eV, 69% of their mean size (0.04 eV without RPBE)", "signs": "agree"}, "reaction_energy_eV": {"rev-vdW-DF2": -0.14, "r²SCAN+rVV10": -0.25, "optB88-vdW": 0.02, "RPBE": 0.42, "range": "0.67 eV, 323% of their mean size (0.27 eV without RPBE)", "signs": "differ, but only by RPBE's"}, "rates": {"about": "By transition-state theory, at kT/h over the highest in free energy of the top and the two sides, with no tunnelling, diffusion or count of equivalent paths. Where two fragments meet, a constant is per site, and is to be multiplied by both coverages. The adsorbate's atoms vibrate harmonically on a rigid slab, with imaginary modes and those under 50 cm⁻¹ raised to that, which understates the entropy of what is loosely bound.", "°C": [200, 300, 400], "forward": {"rev-vdW-DF2_zero_point_change_to_the_top_eV": -0.14, "rev-vdW-DF2_prefactor_over_the_top_at_300_°C_per_s": "7.7e+10", "log10_rate_constant_per_s": {"rev-vdW-DF2": [4.1, 5.3, 6.1], "r²SCAN+rVV10": [3.4, 4.7, 5.6], "optB88-vdW": [3.1, 4.5, 5.4], "RPBE": [0.3, 2.1, 3.4], "range": [3.8, 3.2, 2.7], "range_without_RPBE": [1.0, 0.8, 0.7]}}, "backward": {"rev-vdW-DF2_zero_point_change_to_the_top_eV": 0.0, "rev-vdW-DF2_prefactor_over_the_top_at_300_°C_per_s": "1.5e+14", "log10_rate_constant_per_s": {"rev-vdW-DF2": [4.3, 6.1, 7.4], "r²SCAN+rVV10": [2.4, 4.6, 6.1], "optB88-vdW": [5.0, 6.7, 7.9], "RPBE": [6.4, 7.8, 8.9], "range": [4.0, 3.2, 2.8], "range_without_RPBE": [2.6, 2.1, 1.8]}}, "from_the_gas": {"about": "Of an ideal gas that is trapped at every collision, and then either leaves or takes this step, on 15 sites a nm².", "collisions_per_site_and_s_at_10_Pa": [20000.0, 18000.0, 17000.0], "log10_chance_per_collision": {"rev-vdW-DF2": [-7.4, -6.3, -5.4], "r²SCAN+rVV10": [-7.7, -6.5, -5.6], "optB88-vdW": [-7.9, -6.7, -5.8], "RPBE": [-13.4, -11.2, -9.6], "range": [6.0, 4.9, 4.2], "range_without_RPBE": [0.5, 0.4, 0.4]}}}, "in_rev-vdW-DF2": {"apart": {"CH4*": "no bond to the slab", "CH3*": "C to 3 Ni", "H*": "H to 3 Ni"}, "along_the_path": {"before": {"eV_against_the_top_on_the_structures_mesh": -0.77, "parting_C1–H4_Å": 1.1, "bonded": "no bond to the slab"}, "top": {"eV_against_the_top_on_the_structures_mesh": 0.0, "parting_C1–H4_Å": 1.56, "bonded": "C to 1 Ni; H to 1 Ni"}, "after": {"eV_against_the_top_on_the_structures_mesh": -0.84, "parting_C1–H4_Å": 2.79, "bonded": "C to 3 Ni; H to 3 Ni"}}, "at_the_top": {"bonds_to_the_slab_Å": {"C1–Ni(s)": [2.07], "H4–Ni(s)": [1.56]}, "own_bonds_Å": {"C1–H2": 1.1, "C1–H3": 1.1, "C1–H5": 1.1}, "bader_charge_e": -0.12, "bader_charges_e": {"C1": -0.18, "H2": 0.04, "H3": 0.04, "H4": -0.06, "H5": 0.05}, "work_function_eV": {"clean": 5.33, "with_it": 4.89}, "d_band_centre_of_the_bonded_atoms_when_clean_eV": -1.46, "moment_of_the_cell_μB": {"clean": 41.45, "with_it": 40.82}, "largest_move_of_a_slab_atom_Å": 0.19, "wavenumbers_cm-1": "916i 23 101 137 347 381 732 840 1151 1374 1393 1566 2935 3028 3060", "structure_Å": "C1 0.00 0.00 2.26; H2 0.96 0.29 2.70; H3 -0.83 0.52 2.75; H4 0.03 1.09 1.14; H5 -0.15 -1.09 2.33; Ni(s) 0.00 -0.15 0.19"}}, "notes": ["No barrier was sought between the gas and its adsorbed state."], "run_times": ["a search for a fragment's poses with the learned potential PET-MAD (69 atoms): 102 s on 16 vCPUs (Intel Xeon).", "a search for a step's saddles with the learned potential PET-MAD (69 atoms): 998 s on 16 vCPUs (AMD EPYC).", "rev-vdW-DF2 search for a saddle and its ends in our DFT code, with the learned potential PET-MAD choosing the steps (69 atoms): 736 s on 16 vCPUs (AMD EPYC).", "rev-vdW-DF2 relaxation of a slab in our DFT code (64 atoms): 78 s on 16 vCPUs (AMD EPYC).", "rev-vdW-DF2 single point on a slab in our DFT code, with a search for lower electronic states, 3 runs (64 to 69 atoms): 145 to 303 s each on 16 vCPUs (AMD EPYC, Intel Xeon).", "r²SCAN+rVV10 single point on a slab in our DFT code, with a search for lower electronic states, 2 runs (64 to 69 atoms): 466 to 550 s each on 16 vCPUs (AMD EPYC, Intel Xeon).", "optB88-vdW single point on a slab in our DFT code, with a search for lower electronic states, 2 runs (64 to 69 atoms): 158 to 225 s each on 16 vCPUs (AMD EPYC, Intel Xeon).", "RPBE single point on a slab in our DFT code, with a search for lower electronic states, 2 runs (64 to 69 atoms): 167 to 316 s each on 16 vCPUs (AMD EPYC, Intel Xeon).", "searches for saddles and their ends with a learned potential, and not DFT (69 atoms): 27 s on one shared H100.", "rev-vdW-DF2 force constants of an adsorbate by finite differences in our DFT code (69 atoms): 551 s on 16 vCPUs (AMD EPYC)."]}